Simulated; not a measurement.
{"step": "Al(CH3)2BrCl* → Al(CH3)2Cl* + Br*", "face": "D0₂₃-ZrAl₃(110)", "about": "Part of a network of reactions for the thermal atomic layer deposition of ZrAl3 on itself. The slab was cut from the crystal at rev-vdW-DF2's lattice (a = 4.007, c = 17.296 Å), and is 8.6 Å thick, with its lowest 57% of atoms held and Al outermost. In rev-vdW-DF2 it had the lowest surface energy of 26 endings of 5 low-index faces that aren't polar, each in its smallest cell, at chemical potentials midway between those of the film's equilibria with its two neighbouring solids. In rev-vdW-DF2's tests of this slab with Cl, CO and an adatom, a finer k-mesh than the energies' moved an energy of adsorption by up to 0.03 eV (1.9%), a wider cell (where the site was the same) by 0.01 eV (0.7%), and more held layers by 0.05 eV (3.6%), where the percentages are of those energies' mean size. The film is taken to be this form of the crystal, though it may grow in another, or be amorphous.", "method": "Plane-wave PAW DFT in our DFT code. rev-vdW-DF2 made the structures and vibrations, from starts that learned potentials proposed, and r²SCAN+rVV10, optB88-vdW and RPBE are single points on those structures. optB88-vdW is close kin to rev-vdW-DF2, so their agreement shows little, and RPBE has no dispersion, so it binds large fragments too weakly. A star marks what is adsorbed. Each fragment is alone in its cell on a clean face, where a film that grows is crowded and rough. Energies are electronic, with no zero-point energy unless they say so. The slab is Al66Zr18, with its lowest 48 atoms held, in a cell of 1.47 nm² by 27.5 Å, with a dipole correction. Its k-mesh is 2×2 shifted for structures and 3×3 shifted for energies, which are extrapolated from a Gaussian smearing of 0.2 eV. Each energy had a search for lower electronic states. rev-vdW-DF2's also tested for a magnet, and the other methods have spin only where it found one. Wavenumbers are with the slab held still, so by the reduced mass the stretch of a bond to one of its atoms is too low, by up to about half where that atom is much the lighter. Reactants and products are each at their lowest found, and apart, from runs that aren't among those timed here. For a metal complex that any cycle doses, a whole silane, H2, O2, O3 and N2O, that is only among the forms in which it lands from the gas. Atoms count as bonded within 1.22 times the sum of their covalent radii plus 0.1 Å, and hollows of different stacking aren't told apart.", "search": "The learned potential PET-MAD began 18 scans and 40 guesses with the bonds half made, and refined the lowest, which it also tried at 24 other places. Another learned potential climbed from 32 copies of the lowest tops. DFT tried 4 of the lowest paths, and a lower one may exist. Moves between sites and conformers are taken to be faster than the step. One calculator jumped between all these structures, which is the likely cause of any warning on its trajectory's energy.", "known_errors": ["Against 15 barriers of small molecules on Ru, Rh, Ir and NiAl, derived from measurements (three are those of functionals that match molecular beams, one of them RPBE), the mean absolute error was 0.41 eV (46% of the mean size) in rev-vdW-DF2, 0.50 (55%) in r²SCAN+rVV10, 0.35 (39%) in optB88-vdW and 0.16 (18%) in RPBE. On average rev-vdW-DF2 put the 7 from the gas 0.56 eV (77%) too low, the 5 splittings on the surface 0.29 eV (31%) too low and the 3 recombinations 0.28 eV (22%) too high. In rev-vdW-DF2, 29 differences between them of over 0.2 eV (0.87 on average) were 58% off, and 86% had the right sign. So rev-vdW-DF2 missed our pass mark (0.2 eV and 25%, with differences under 50% off and 85% right in sign). RPBE met it. Trends between faces are barely tested. No measured case had a halogen, a precursor or a large ligand, or was on Mo or a silicide.", "In all 26 whole reactions that were checked against tabulated enthalpies (of metal halides, carbonyls and RuO₄), all four methods put the way from the gaseous precursor to the film too far uphill, by a mean 1.6 to 1.9 eV a molecule (47% to 57% of the mean size). Their spread doesn't show this error, and how it's shared among the steps is unknown.", "A random 162 steps were searched again on PET-MAD alone, about three times as hard and from another seed. In rev-vdW-DF2 its top was over 0.1 eV lower (about 14% of a typical barrier) in 24, and that much higher in 11. Only 10 of the lower ones were converged saddles that lead to the products, and those were at most 0.5 eV lower.", "As a test of the program alone, VASP made r²SCAN+rVV10 single points on the same structures for 1099 steps of smaller fragments without spin. Its barriers differed from our DFT code's by a mean 0.004 eV (0.6% of their mean size), and by at most 0.03."], "outcome": "The top is a saddle that was converged on DFT's forces, with a negative curvature along its mode. DFT relaxations from its two sides gave the structures before and after it. Those could stop at 0.05 eV/Å, so either may be a shelf and no true minimum. It's the highest point of a path of several stages, not all of which DFT followed. The reactants are still whole on both sides of this saddle, so it only changes how they're bound. ", "top_above_the_reactants_eV": {"rev-vdW-DF2": 0.44, "r²SCAN+rVV10": 0.48, "optB88-vdW": 0.48, "RPBE": 0.5, "range": "0.06 eV, 13% of their mean size (0.04 eV without RPBE)"}, "reaction_energy_eV": {"rev-vdW-DF2": -0.49, "r²SCAN+rVV10": -0.57, "optB88-vdW": -0.34, "RPBE": -0.25, "range": "0.32 eV, 78% of their mean size (0.23 eV without RPBE)", "signs": "agree"}, "rates": {"about": "By transition-state theory, at kT/h over the highest in free energy of the top and the two sides, with no tunnelling, diffusion or count of equivalent paths. Where two fragments meet, a constant is per site, and is to be multiplied by both coverages. The adsorbate's atoms vibrate harmonically on a rigid slab, with imaginary modes and those under 50 cm⁻¹ raised to that, which understates the entropy of what is loosely bound.", "°C": [200, 300, 400], "forward": {"rev-vdW-DF2_zero_point_change_to_the_top_eV": -0.01, "rev-vdW-DF2_prefactor_over_the_top_at_300_°C_per_s": "4.5e+12", "log10_rate_constant_per_s": {"rev-vdW-DF2": [8.1, 8.9, 9.5], "r²SCAN+rVV10": [7.6, 8.5, 9.2], "optB88-vdW": [7.6, 8.5, 9.1], "RPBE": [7.4, 8.3, 9.0], "range": [0.7, 0.6, 0.5], "range_without_RPBE": [0.5, 0.4, 0.4]}}, "backward": {"rev-vdW-DF2_zero_point_change_to_the_top_eV": 0.01, "rev-vdW-DF2_prefactor_over_the_top_at_300_°C_per_s": "2.3e+13", "log10_rate_constant_per_s": {"rev-vdW-DF2": [3.3, 5.1, 6.3], "r²SCAN+rVV10": [2.0, 4.0, 5.4], "optB88-vdW": [4.5, 6.0, 7.1], "RPBE": [5.2, 6.7, 7.7], "range": [3.2, 2.7, 2.3], "range_without_RPBE": [2.5, 2.0, 1.7]}}}, "in_rev-vdW-DF2": {"apart": {"Al(CH3)2BrCl*": "Br to 1 Al; Cl to 1 Al", "Al(CH3)2Cl*": "Al to 3 Al and 1 Zr; C to 1 Al; Cl to 1 Al", "Br*": "Br to 2 Al"}, "along_the_path": {"before": {"eV_against_the_top_on_the_structures_mesh": -0.44, "parting_Al1–Br2_Å": 2.49, "bonded": "Br to 1 Al; Cl to 1 Al"}, "top": {"eV_against_the_top_on_the_structures_mesh": 0.0, "parting_Al1–Br2_Å": 2.99, "bonded": "Br to 2 Al; Cl to 1 Al"}, "after": {"eV_against_the_top_on_the_structures_mesh": -0.04, "parting_Al1–Br2_Å": 3.14, "bonded": "Al to 2 Al; Br to 2 Al; Cl to 1 Al"}}, "at_the_top": {"bonds_to_the_slab_Å": {"Br2–Al(s)": [2.56, 2.71], "Cl11–Al(s)": [2.45]}, "own_bonds_Å": {"Al1–Br2": 2.99, "Al1–C3": 1.95, "Al1–C7": 1.95, "Al1–Cl11": 2.27}, "bader_charge_e": -0.95, "bader_charges_e": {"Al1": 2.19, "Br2": -0.82, "C3": -0.73, "C7": -0.73, "Cl11": -0.9}, "work_function_eV": {"clean": 4.21, "with_it": 4.04}, "largest_move_of_a_slab_atom_Å": 0.12, "wavenumbers_cm-1": "50i 14i 33 38 43 79 95 104 120 126 128 154 159 192 325 541 599 651 690 710 710 1176 1180 1389 1393 1396 1402 2928 2929 3000 3002 3022 3024", "structure_Å": "Al1 0.00 0.00 3.23; Br2 2.02 1.92 2.16; C3 -1.07 1.55 3.73; H4 -1.45 2.05 2.83; H5 -0.49 2.28 4.31; H6 -1.94 1.24 4.33; C7 1.52 -1.00 3.93; H8 2.21 -0.37 4.51; H9 2.10 -1.44 3.10; H10 1.17 -1.83 4.56; Cl11 -1.45 -1.56 2.45; Al(s) 0.88 0.79 -0.02; Al(s) 2.97 2.91 -0.01; Al(s) -1.07 -1.19 0.06"}}, "run_times": ["a search for a fragment's poses with the learned potential PET-MAD (95 atoms): 859 s on 16 vCPUs (AMD EPYC).", "a search for a step's saddles with the learned potential PET-MAD (95 atoms): 2,611 s on 16 vCPUs (AMD EPYC).", "rev-vdW-DF2 search for a saddle and its ends in our DFT code, with the learned potential PET-MAD choosing the steps, 2 runs (95 atoms): 1,238 to 1,266 s each on 16 vCPUs (AMD EPYC, Intel Xeon).", "rev-vdW-DF2 relaxation of a slab in our DFT code (84 atoms): 34 s on 16 vCPUs (Intel Xeon).", "rev-vdW-DF2 single point on a slab in our DFT code, with a search for lower electronic states, 3 runs (84 to 95 atoms): 20 to 790 s each on 16 vCPUs (AMD EPYC, Intel Xeon).", "r²SCAN+rVV10 single point on a slab in our DFT code, with a search for lower electronic states, 2 runs (84 to 95 atoms): 112 to 250 s each on 16 vCPUs (AMD EPYC, Intel Xeon).", "optB88-vdW single point on a slab in our DFT code, with a search for lower electronic states, 2 runs (84 to 95 atoms): 71 to 147 s each on 16 vCPUs (AMD EPYC, Intel Xeon).", "RPBE single point on a slab in our DFT code, with a search for lower electronic states, 2 runs (84 to 95 atoms): 30 to 48 s each on 16 vCPUs (AMD EPYC, Intel Xeon).", "searches for saddles and their ends with a learned potential, and not DFT (95 atoms): 21 s on one shared H100.", "rev-vdW-DF2 force constants of an adsorbate by finite differences in our DFT code, 2 runs (95 atoms): 539 to 1,006 s each on 16 vCPUs (AMD EPYC, Intel Xeon)."]}